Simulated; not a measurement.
{"formula": "YbBeF4", "space_group": "P2_1/c", "property": "elastic stiffness", "method": {"name": "r²SCAN, from the stresses under strains of about 1% with the atoms relaxed, at 0 K", "program": "dft", "known_error": "In our tests of r²SCAN on semiconductors and insulators without moments, the bulk modulus was typically 6% from the measured one (167 crystals), and the shear modulus 4%, mostly too high (57)."}, "notes": ["The constants are the independent ones, in Voigt's notation, with x along a and y in the plane of a and b.", "The first three moduli are a polycrystal's, as Hill's means of Reuss's and Voigt's bounds, and they give the sound speeds and the Debye temperature. The hydrostatic bulk modulus is a single crystal's, in the limit of zero pressure. The minimum conductivity is Cahill's estimate of what vibrations alone would carry in the same solid fully disordered, at high temperature, and isn't the crystal's.", "An elastically stable crystal can still have unstable vibrations.", "The values leave out spin–orbit coupling.", "The remaining notes are on the crystal's structure and ground state.", "r²SCAN binds trivalent Yb too weakly, by about 0.6 eV for each Yb atom beyond its usual error, and divalent YbCl₂ by 0.4, in our tests against measurement.", "r²SCAN puts ytterbium's filled 4f states too high, so the real gap may be much wider than r²SCAN's.", "The ground state's two gaps alone don't show whether spin–orbit coupling has inverted the bands.", "With spin–orbit coupling a gap in r²SCAN is usually too narrow, unless the bands are inverted, so it needn't be nearer the real one than the gap without."], "structure": {"cell": {"a": 6.34, "b": 6.862, "c": 7.984, "beta": 126.29}, "sites": [["Yb", "4e", 0.1821, 0.1558, 0.278], ["Be", "4e", 0.3107, 0.6617, 0.1977], ["F", "4e", 0.119, 0.662, 0.6139], ["F", "4e", 0.1825, -0.0034, 0.7485], ["F", "4e", 0.3385, 0.6029, 0.0245], ["F", "4e", 0.406, 0.2105, 0.1192]], "relaxed_in": "r²SCAN", "starting_structure": "a calculated one from the Materials Project"}, "values": {"bulk_modulus_GPa": 78.0, "shear_modulus_GPa": 34.3, "young_modulus_GPa": 89.7, "poisson_ratio": 0.31, "elastically_stable": true, "elastic_constants_GPa": {"C11": 143, "C12": 42.1, "C13": 47.0, "C22": 148, "C23": 52.7, "C33": 133, "C44": 35.8, "C55": 26.0, "C66": 25.5, "C15": 1.4, "C25": -8.8, "C35": -7.9, "C46": -7.1}, "density_g_per_cm3": 6.12, "hydrostatic_bulk_modulus_GPa": 77.5, "bulk_modulus_bounds_GPa": [77.5, 78.6], "shear_modulus_bounds_GPa": [32.3, 36.3], "universal_anisotropy_index": 0.62, "bulk_over_shear_modulus": 2.28, "young_moduli_along_x_y_z_GPa": [120, 121, 105], "linear_compressibilities_along_x_y_z_per_TPa": [4.29, 4.06, 4.54], "longitudinal_sound_speed_km_per_s": 4.5, "transverse_sound_speed_km_per_s": 2.37, "mean_sound_speed_km_per_s": 2.65, "debye_temperature_K": 347, "minimum_lattice_thermal_conductivity_W_per_m_K": 1.0}, "ground_state": {"method": "r²SCAN", "program": "dft", "energy_above_hull_meV_per_atom": 0, "magnetic_order": "none"}, "run_times": {"this_property": ["r²SCAN relaxation in a fixed cell for the elastic constants, 9 runs (24 atoms, 192 k-points): from 19 s (1 step) to 56 s (4 steps) on 16 vCPUs (AMD EPYC), summing to 5.5 min."]}}